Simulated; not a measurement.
{"formula": "PdPtSn2", "space_group": "P2_1/m", "property": "relaxed structure and formation energy", "method": {"name": "r²SCAN", "program": "our DFT code", "known_error": "On alloys and other crystals with few anions or none in our tests, it missed measured formation enthalpies by 0.05 eV per atom and volumes by 1.5% on average. Its competing phases and elements may have used any of our builds. Put on one zero, their energies agreed within 0.13 meV per atom in nine of ten, but about one magnetic run in fifty ended in another state."}, "notes": ["The values with spin–orbit coupling rest on a further run, with no atom moved. All the others leave it out. In our tests on six compounds, our DFT code and VASP differed by 0.01 eV per atom on average in the coupling's effect on the formation energy.", "The hull is built from a list of measured and predicted phases of these elements, in the same method. Most of those were relaxed by a learned potential and then loosely by DFT, which in a few left the potential's cell as it was.", "In our tests the cohesive energies of 22 transition metals missed by 0.4 eV per atom on average, and a compound carries its elements' errors in proportion.", "The states at the Fermi level are averaged over about 0.1 eV.", "A label such as Sn1 counts that element's sites, in the structure's order.", "The formation energy is relative to fcc Pd (ferromagnetic in r²SCAN, unlike the real metal; the moments lower that metal by about 10 meV per Pd atom), fcc Pt and grey Sn.", "Our list of phases has no other structure of this formula, so none was compared.", "r²SCAN puts grey tin, the reference for Sn, about 0.1 eV per atom too far below white tin, the metal (against the real difference in Mehl et al., arXiv:2010.07168). So a metal's formation energy can be about 0.1 eV too high for each Sn atom, as our fit to measured intermetallics also finds, with a wide scatter. That changes its energy above the hull only where elemental Sn is a competing phase."], "values": {"formation_energy_eV_per_atom": -0.439, "energy_above_hull_meV_per_atom": 116, "cohesive_energy_eV_per_atom": 4.51, "band_gap_eV": 0.0, "states_at_fermi_level_per_eV_per_atom": 0.35, "unenhanced_sommerfeld_coefficient_mJ_per_K2_per_mol_of_atoms": 0.82, "density_g_per_cm3": 11.53, "volume_Å3_per_atom": 19.41, "magnetic_order": "none", "formation_energy_with_spin_orbit_eV_per_atom": -0.414, "band_gap_with_spin_orbit_eV": 0.0, "states_at_fermi_level_with_spin_orbit_per_eV_per_atom": 0.36, "dimensions_of_bonding": 3, "is_polar": false, "nearest_neighbours_Å": {"Pt–Sn": 2.73, "Pd–Sn": 2.77}, "neighbours": {"Pd": "6 Sn (3 at 2.77, 2 at 2.78 and 1 at 2.87 Å) and 2 Pd at 2.84 Å", "Pt": "6 Sn (3 at 2.73, 2 at 2.81 and 1 at 2.84 Å) and 2 Pt at 2.89 Å", "Sn1": "3 Pt at 2.73 Å, 3 Pd (2 at 2.78 and 1 at 2.87 Å) and 2 Sn at 3.38 Å", "Sn2": "3 Pd at 2.77 Å, 3 Pt (2 at 2.81 and 1 at 2.84 Å) and 4 Sn (2 at 3.40 and 2 at 3.50 Å)"}, "shortest_distances_of_other_pairs_Å": {"Pd–Pt": 3.63}, "lowest_mixture_of_other_formulas": [{"formula": "PdSn", "space_group": "Pnma", "share_of_atoms": 0.5, "formation_energy_eV_per_atom": -0.503, "structure_is_from": "the Materials Project"}, {"formula": "PtSn", "space_group": "P6_3/mmc", "share_of_atoms": 0.5, "formation_energy_eV_per_atom": -0.607, "structure_is_from": "the Materials Project"}], "energy_above_that_mixture_meV_per_atom": 116}, "structure": {"cell": {"a": 5.896, "b": 3.956, "c": 7.368, "beta": 115.37}, "sites": [["Pd", "2e", 0.1824, 0.25, 0.0225], ["Pt", "2e", 0.1856, 0.25, 0.5156], ["Sn", "2e", 0.6988, 0.25, 0.6858], ["Sn", "2e", 0.7023, 0.25, 0.1876]], "relaxed_in": "r²SCAN", "before_relaxation": {"source": "a calculated one from the Alexandria database", "space_group": "P2_1/m", "cell": {"a": 5.691, "b": 4.146, "c": 7.137, "beta": 110.93}, "sites": [["Pd", "2e", 0.179, 0.25, 0.038], ["Pt", "2e", 0.1837, 0.25, 0.5332], ["Sn", "2e", 0.7055, 0.25, 0.6793], ["Sn", "2e", 0.7085, 0.25, 0.181]]}}, "notes_on_the_results": {"notes": ["DFT reaches this structure both by itself and after a learned potential has taken the relaxation's first steps. No distortion of lower symmetry was looked for, except any that an order of spins or orbitals brings, so the crystal may be unstable against one.", "No lower state came from starting with parallel spins."]}, "run_times": {"relaxation_and_ground_state": ["The learned potential PET-MAD, first guess at the structure, which DFT may not use (8 atoms): 13 s on 4 vCPUs (Intel Xeon).", "Our DFT code, r²SCAN single point, 5 runs (8 atoms): from 10 s (64 k-points, spin-polarised) to 17 s (240 k-points, spin-polarised, light settings) on 4 vCPUs (AMD EPYC), summing to 62 s.", "Our DFT code, r²SCAN single point (8 atoms, 560 k-points): 11 s on 16 vCPUs (AMD EPYC).", "Our DFT code, r²SCAN relaxation, 2 runs (8 atoms, 10 steps): 14 s (240 k-points) and 32 s (560 k-points) on 16 vCPUs (AMD EPYC).", "Our DFT code, r²SCAN relaxation (8 atoms, 96 k-points, 5 steps): 15 s on 4 vCPUs (AMD EPYC).", "Our DFT code, r²SCAN single point with band energies (8 atoms, 270 k-points, bands at 382 k-points): 15 s on 16 vCPUs (AMD EPYC).", "Our DFT code, r²SCAN single point with density of states (8 atoms, 128 k-points, 1,024-point k-mesh for the density of states): 15 s on 16 vCPUs (Intel Xeon).", "Our DFT code, r²SCAN+SOC single point with density of states (8 atoms, 128 k-points, 1,024-point k-mesh for the density of states): 29 s on 16 vCPUs (AMD EPYC).", "Together these used 37 vCPU-minutes."]}}